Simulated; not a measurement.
{"formula": "C22H24O6S2", "space_group": "P-1", "property": "relaxed structure and formation energy", "method": {"name": "r²SCAN+rVV10", "program": "dft", "known_error": "On molecular and organic crystals with hydrogen in our tests, none with a Hubbard U, it put 14 formation energies 0.1 eV per atom below their measured enthalpies, and made volumes 5% too small, on average. Its competing phases and elements may have used any of our builds. Put on one zero, their energies agreed within 0.13 meV per atom in nine of ten, but about one magnetic run in fifty ended in another state."}, "notes": ["The hull is built from a list of measured and predicted phases of these elements, in the same method. Most of those were relaxed by a learned potential and then loosely by DFT, which in a few left the potential's cell as it was.", "The formation energy leaves out zero-point energy, which matters with so much hydrogen.", "The cohesive energy is relative to free atoms, and not to free molecules.", "An organic compound can lie far above the hull and still keep, since its bonds change only over high barriers.", "The groups are judged by their atoms' distances, and leave out bonds to metals.", "A label such as C1 counts that element's sites, in the structure's order.", "The formation energy is relative to graphite, H₂ molecules, O₂ molecules and orthorhombic S₈.", "Our list of phases has no other structure of this formula, so none was compared.", "In a crystal of molecules, the gap in r²SCAN+rVV10 was typically 35 to 45% narrower than by G₀W₀ in our tests."], "values": {"formation_energy_eV_per_atom": -0.228, "energy_above_hull_meV_per_atom": 199, "cohesive_energy_eV_per_atom": 4.84, "band_gap_eV": 3.53, "gap_is_direct": true, "least_direct_gap_eV": 3.53, "density_g_per_cm3": 1.54, "volume_Å3_per_atom": 8.97, "magnetic_order": "none", "covalent_groups_of_non_metals_per_formula_unit": {"C22H24O6S2": 1}, "dimensions_of_bonding": 0, "is_polar": false, "nearest_neighbours_Å": {"C–H": 1.08, "C–O": 1.21, "C–C": 1.39, "C–S": 1.81}, "neighbours": {"C1": "1 O at 1.36 Å and 2 C at 1.40 Å", "C2, C3, C5 and C11": "1 H at 1.08 Å and 2 C at 1.39 to 1.40 Å (C–C–C 119 to 122°)", "C4": "3 H at 1.09 Å and 1 O at 1.43 Å", "C6": "2 O at 1.21 and 1.34 Å (120° apart) and 1 C at 1.51 Å", "C7": "1 H at 1.09 Å, 1 O at 1.44 Å and 2 C at 1.51 and 1.53 Å", "C8 and C10": "2 H at 1.09 Å (107 to 109° apart), 1 C at 1.50 to 1.53 Å and 1 S at 1.81 to 1.83 Å (C–C–S 114°)", "C9": "3 C (1 at 1.39, 1 at 1.40 and 1 at 1.50 Å)", "H1, H2, H3, H4, H5, H6, H7, H8, H9, H10, H11 and H12": "1 C at 1.08 to 1.09 Å", "O1": "1 C at 1.21 Å", "O2 and O3": "2 C at 1.34 to 1.44 Å (118 to 121° apart)", "S": "2 C at 1.81 and 1.83 Å (104° apart)"}, "lowest_mixture_of_other_formulas": [{"formula": "C", "share_of_atoms": 0.352}, {"formula": "H2O", "space_group": "R-3", "share_of_atoms": 0.333, "formation_energy_eV_per_atom": -1.067, "structure_is_from": "the Materials Project"}, {"formula": "CH4", "space_group": "I-43m", "share_of_atoms": 0.278, "formation_energy_eV_per_atom": -0.258, "structure_is_from": "the Materials Project"}, {"formula": "S", "share_of_atoms": 0.037}], "energy_above_that_mixture_meV_per_atom": 199}, "structure": {"cell": {"a": 5.522, "b": 7.252, "c": 12.322, "alpha": 90.37, "beta": 93.38, "gamma": 100.49}, "sites": [["C", "2i", 0.0147, 0.2736, 0.1286], ["C", "2i", 0.0233, 0.688, 0.7632], ["C", "2i", 0.164, 0.4186, 0.3022], ["C", "2i", 0.171, 0.8286, 0.0459], ["C", "2i", 0.2467, 0.335, 0.0884], ["C", "2i", 0.2913, 0.8538, 0.4922], ["C", "2i", 0.325, 0.0101, 0.4114], ["C", "2i", 0.3689, 0.9323, 0.2998], ["C", "2i", 0.3938, 0.4879, 0.2622], ["C", "2i", 0.4111, 0.3925, 0.6658], ["C", "2i", 0.4328, 0.4416, 0.1554], ["H", "2i", 0.0354, 0.9101, 0.0714], ["H", "2i", 0.1304, 0.448, 0.3858], ["H", "2i", 0.1263, 0.6861, 0.0769], ["H", "2i", 0.1555, 0.0678, 0.4055], ["H", "2i", 0.2021, 0.7392, 0.732], ["H", "2i", 0.2166, 0.8188, 0.2746], ["H", "2i", 0.232, 0.435, 0.669], ["H", "2i", 0.2836, 0.2994, 0.0062], ["H", "2i", 0.355, 0.8943, 0.0773], ["H", "2i", 0.3719, 0.0462, 0.242], ["H", "2i", 0.3879, 0.5112, 0.8764], ["H", "2i", 0.4584, 0.4001, 0.5811], ["O", "2i", 0.1063, 0.7353, 0.4862], ["O", "2i", 0.1828, 0.8244, 0.9306], ["O", "2i", 0.4788, 0.8341, 0.5621], ["S", "2i", 0.3393, 0.1468, 0.7064]], "relaxed_in": "r²SCAN+rVV10", "before_relaxation": {"source": "a measured one from the Crystallography Open Database", "space_group": "P-1", "cell": {"a": 5.583, "b": 7.362, "c": 12.537, "alpha": 91.15, "beta": 93.4, "gamma": 100.67}, "sites": [["C", "2i", 0.0132, 0.2713, 0.1304], ["C", "2i", 0.0244, 0.6927, 0.763], ["C", "2i", 0.1602, 0.4143, 0.3026], ["C", "2i", 0.1752, 0.8296, 0.0422], ["C", "2i", 0.2412, 0.3363, 0.0911], ["C", "2i", 0.2927, 0.855, 0.4919], ["C", "2i", 0.3276, 0.0066, 0.4114], ["C", "2i", 0.3679, 0.9257, 0.3018], ["C", "2i", 0.3867, 0.4857, 0.2637], ["C", "2i", 0.419, 0.3948, 0.6643], ["C", "2i", 0.4249, 0.4426, 0.158], ["H", "2i", 0.0472, 0.8948, 0.0638], ["H", "2i", 0.1318, 0.4392, 0.3749], ["H", "2i", 0.14, 0.7018, 0.0656], ["H", "2i", 0.1728, 0.0564, 0.4042], ["H", "2i", 0.1767, 0.7414, 0.7351], ["H", "2i", 0.2327, 0.8208, 0.2825], ["H", "2i", 0.2687, 0.4483, 0.6633], ["H", "2i", 0.2709, 0.3082, 0.0193], ["H", "2i", 0.3335, 0.8921, 0.0751], ["H", "2i", 0.3615, 0.0213, 0.2477], ["H", "2i", 0.4203, 0.5133, 0.869], ["H", "2i", 0.474, 0.3973, 0.5907], ["O", "2i", 0.1093, 0.739, 0.486], ["O", "2i", 0.1827, 0.8299, 0.9283], ["O", "2i", 0.4761, 0.8398, 0.5629], ["S", "2i", 0.3448, 0.1541, 0.704]]}}, "measured": ["Measured at 100 K: a = 5.583 Å, b = 7.362 Å, c = 12.537 Å, α = 91.15°, β = 93.40° and γ = 100.67° (Kalelkar and Collard, Polymer Chemistry, 2018; COD 1548888). The relaxed volume is 4.2% smaller. In the measured cell, the relaxed fractional coordinates put every atom but H within 0.07 Å of its measured place, and every H within 0.23 Å. A measured place of H is often rough, above all where it was found with X-rays, which hardly see H and put it too near the atom that it is bonded to."], "notes_on_the_results": {"notes": ["DFT reaches this structure both by itself and after a learned potential has taken the relaxation's first steps. No distortion of lower symmetry was looked for, except any that an order of spins or orbitals brings, so the crystal may be unstable against one.", "The strongest bonds, judged by their lengths, form separate C₂₂H₂₄O₆S₂ groups, and the shortest contact between those is H–H at 2.25 Å. Between atoms other than H it is C–O at 3.19 Å.", "No moments survive from a start with parallel spins.", "The band gap is direct, at the zone-boundary point k = (0.5, 0, −0.5). Here k is in the reciprocal axes of the conventional cell."]}, "run_times": {"relaxation_and_ground_state": ["The learned potential PET-MAD, first guess at the structure, which DFT may not use (54 atoms): 47 s on 4 vCPUs (AMD EPYC).", "r²SCAN+rVV10 single point, 2 runs (54 atoms, spin-polarised): 10 s (18 k-points) and 20 s (24 k-points) on 16 vCPUs (Intel Xeon).", "r²SCAN+rVV10 relaxation, 5 runs (54 atoms): from 8 s (24 k-points, 2 steps) to 27 s (96 k-points, 2 steps) on 16 vCPUs, summing to 90 s.", "r²SCAN+rVV10 single point with band energies, 3 runs (54 atoms, 24 k-points): from 12 s (bands at 30 k-points) to 39 s (bands at 109 k-points) on 16 vCPUs (Intel Xeon), summing to 70 s.", "Together these used 54 vCPU-minutes."]}}